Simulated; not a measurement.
{"formula": "La3Pd2Si3", "space_group": "Cmcm", "property": "orbital make-up of the electronic states", "method": {"name": "r²SCAN, with Löwdin's projections of the states", "program": "our DFT code", "known_error": "In our tests on 61 crystals, our DFT code and VASP agreed within 0.05 eV on a centre and 1 point on a share nine times in ten, but another choice of orbitals often changes a share by 10 to 60% of itself, and typically moves a centre by 0.1 eV, or by 0.3 for an early metal's d and 0.7 for a metal's p."}, "notes": ["Our DFT code projects the states on free atoms' orbitals, made orthogonal by Löwdin's method, and our own script averages over energy, so counts and shares are approximate.", "A shell's centre is the mean energy of the middle 80% of its filled states, over all its element's atoms, and its marks are the means around their 10% and 90% points. Its count includes its share of the bonds, so a formally empty shell has one too.", "Energies are from the Fermi level, and states are counted down to −12 eV, or −17 for La 5d and Si 3p. A shell may have gaps between its marks, so its centre is a mean and needn't be a level. Weight in a distant band can pull a mark far out, and the centre too.", "Densities of states are of both spins, and are converged to about 5%, except beside narrow peaks and in dips. Those at the Fermi level are averaged over about 0.1 eV, so beside a steep edge they take in its tail.", "The rest of the states lies in shells that aren't named, such as most elements' outer s, or in no orbital, as between the atoms. Most metals' empty p shells aren't projected on, so their neighbours' counts and shares take in part of that weight.", "The d shell of La is wide enough to take in part of the neighbours' states, so its weight in the filled states and at the Fermi level can be too high.", "The f shell of La is empty in the free atom, so its count is mixed in from other states, and its weight in the filled states and at the Fermi level depends much on the projection."], "structure": {"cell": {"a": 4.315, "b": 11.105, "c": 15.661}, "sites": [["La", "4c", 0, 0.0793, 0.25], ["La", "8f", 0, 0.3587, 0.0944], ["Pd", "8f", 0, 0.3527, 0.6173], ["Si", "4c", 0, 0.7879, 0.25], ["Si", "8f", 0, 0.0787, 0.0507]], "relaxed_in": "r²SCAN", "starting_structure": "a calculated one from the Alexandria database"}, "values": {"filled_shells": {"La 5d": {"electrons_per_atom": 2.0, "centre_eV": -2.29, "lower_mark_eV": -6.5, "upper_mark_eV": -0.3}, "La 4f": {"electrons_per_atom": 0.2, "centre_eV": -1.63, "lower_mark_eV": -4.5, "upper_mark_eV": -0.2}, "Pd 4d": {"electrons_per_atom": 9.2, "centre_eV": -3.46, "lower_mark_eV": -4.4, "upper_mark_eV": -2.1}, "Si 3p": {"electrons_per_atom": 3.0, "centre_eV": -2.2, "lower_mark_eV": -4.9, "upper_mark_eV": -0.4}}, "states_at_the_fermi_level_per_eV_per_atom": 0.49, "mean_states_per_eV_per_atom_in_ranges_from_the_fermi_level": {"−1.5 to 0 eV": 0.71, "−0.3 to 0 eV": 0.7, "0 to 0.3 eV": 0.31, "0 to 1.5 eV": 0.56}, "shares_at_the_fermi_level_percent": {"Si 3p": 41, "La 5d": 34, "Pd 4d": 12, "La 4f": 5, "the rest": 8}, "states_at_the_fermi_level_per_eV_per_atom_of_its_element": {"La 5d": 0.44, "La 4f": 0.071, "Pd 4d": 0.23, "Si 3p": 0.53}}, "ground_state": {"method": "r²SCAN", "program": "our DFT code", "energy_above_hull_meV_per_atom": 8, "magnetic_order": "none"}, "notes_on_the_results": {"notes": ["Within 1.5 eV of the Fermi level the density of states, per eV and atom and averaged over about 0.1 eV, is highest (0.95) at +0.95 eV. It stays above half of that from +0.38 to +1.28 eV. Within 1.5 eV of the Fermi level it is lowest (0.28) at +0.20 eV."]}, "run_times": {"this_property": ["Our DFT code, r²SCAN single point with density of states (16 atoms, 243 k-points, 1,280-point k-mesh for the density of states): 71 s on 16 vCPUs (AMD EPYC)."]}}